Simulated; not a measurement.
{"material": "amorphous SiO₂/largely crystalline HfO₂ with an oxide layer of 50% Ce and 50% Ga", "family": "dipole layers between amorphous silica and largely crystalline hafnia", "design": {"dopant": "Ce", "codopant": "Ga", "share": 50}, "added_cations_1e14_per_cm2": {"Ce": 3.63, "Ga": 3.63}, "method": "Learned potentials made this structure. NEP89 quenched the two films, and PET-MAD relaxed them, and then, with every mass set to 25 u, melted the middle of the stack at 5000 K, held it at 3200 K for 4.5 ps, cooled it to 1400 K in 9 ps and then to 100 K, and relaxed it. r²SCAN at 500 eV (PAW, Γ point, dipole correction) then relaxed it for up to 12 steps, towards 0.12 eV/Å. Atoms tagged 0 stayed where the potentials put them, and those tagged 2 moved as one body. The undoped stacks' and crystalline oxides' values were calculated beforehand in the DFT code, with the same PAW files. A threshold shift is the vacuum step of a blank, which is the same stack with a layer of HfO₂, less this stack's.", "check_against_measurements": "This method missed its check: for six elements, differences between mean shifts were 0.32 V off, where 0.25 was allowed and predicting no change gives 0.44. That supports a large change's direction, and not its size. The other quantities are unchecked. No measured shift was compared for Ce. No measured shift was compared for Ga.", "limits": "There is no silicon channel, gate metal or fixed charge, and the layer was put at the interface by hand. The potentials have no explicit long-range electrostatics. PET-MAD's energies favour large dipoles more than r²SCAN's do, so it probably exaggerates differences between layers. The slab's free faces can set its gap. The melt's height is fixed by an assumed volume for each oxide, which the added thickness mostly repeats.", "note": "This is one small glass. Its step scatters from glass to glass by 0.6 to 1.2 V, depending on the layer, so only the mean of many is a prediction. A state's shares are as the DFT code divides it among the atoms, and another division would give other shares.", "zero_of_the_shifts": "The blank only adds HfO₂ to HfO₂, which should shift nothing, yet its vacuum step lies 0.26 ± 0.05 V from that of the stack with no layer, for an unknown cause. So the zero of these shifts is unsure by about that much, and those from the blank were mostly more negative than the measured ones. This layer's mean shift is negative from the blank and positive from the stack with no layer, so the calculation doesn't show which way it moves a threshold.", "threshold_shift_of_all_cells_V": {"mean": -0.253, "standard_error": 0.059, "cells": 126, "mean_from_the_stack_with_no_layer": 0.024}, "r2SCAN": {"vacuum_step_hafnia_less_silica_eV": -0.26, "slab_gap_eV": 0.878, "highest_filled_state_shares": {"O": 0.95, "Si": 0.0, "Hf": 0.04, "Ce": 0.0, "Ga": 0.0}, "lowest_empty_state_shares": {"O": 0.03, "Si": 0.0, "Hf": 0.0, "Ce": 0.97, "Ga": 0.0}, "threshold_shift_V": -1.29, "largest_force_left_eV_per_angstrom": 0.098, "dopants": {"Ce": {"effective_coordination_number": 4.66, "oxygen_bond_angstrom": 2.231, "share_of_its_oxygens_on_Si": 0.48, "share_of_its_oxygens_on_Hf": 0.52}, "Ga": {"effective_coordination_number": 3.96, "oxygen_bond_angstrom": 1.831, "share_of_its_oxygens_on_Si": 0.33, "share_of_its_oxygens_on_Hf": 0.58}}, "Si_O_Si_bridges": 41, "oxygens_on_one_Si": 15, "O_O_bonds": 0}, "structure_from_the_learned_potentials": {"cell_angstrom": [10.5, 10.5, 29.0], "elements": "O O Si O O O O O O O Si O O O Si Si O O Si Si O O Si Si O O Si O Si Si O Si Si Si Si Si O Si Si O Si O Si O O O O O Si O O O O O O Si O O O O O O O Si O O Si O O O O O Hf O O Hf O O O O O Hf Hf Hf O Hf O O O O Hf O O O Hf O O Hf Hf O O O O O O O Hf O O O Hf Hf Hf O O O O O O O O Hf O O O Hf Hf Hf O Hf O Hf O O Hf O O O O Hf Hf Hf O O O O Ce Ga Ce Ce O O O O O O Ga O O Ga Ce O O Ga O O", "tags": "0101110100101101000010010111110001110000000001010000111101111101111110002112122122111122222122111122112112122111211221212211211212222112112212211111111111111111111111", "positions_angstrom": [[8.918, 8.432, 8.348], [3.387, 0.948, 11.759], [9.775, 1.052, 7.115], [8.09, 10.263, 10.047], [0.344, 9.748, 9.994], [5.703, 0.407, 11.064], [4.837, 8.443, 7.946], [8.957, 4.354, 14.321], [6.283, 1.078, 8.562], [0.777, 1.049, 6.528], [2.379, 5.759, 15.515], [5.702, 6.305, 5.518], [0.661, 1.475, 11.338], [4.899, 6.718, 9.953], [7.134, 6.383, 6.39], [1.825, 1.447, 12.548], [3.78, 4.45, 5.263], [2.109, 9.531, 5.403], [1.842, 8.138, 6.244], [5.511, 2.351, 7.917], [2.741, 5.535, 17.061], [2.535, 3.349, 7.217], [4.111, 5.93, 5.914], [7.898, 3.903, 10.37], [6.579, 3.515, 7.694], [8.631, 6.677, 13.021], [0.668, 0.879, 9.832], [4.244, 4.724, 11.539], [9.034, 8.164, 12.494], [9.298, 9.16, 9.767], [4.159, 5.885, 7.538], [8.142, 3.76, 7.416], [2.794, 3.078, 8.786], [8.098, 3.568, 13.194], [2.618, 4.407, 11.412], [1.418, 2.865, 15.302], [8.94, 2.442, 6.815], [2.239, 0.499, 6.101], [9.228, 8.556, 6.758], [8.087, 7.658, 5.988], [5.133, 6.892, 8.381], [8.111, 5.044, 6.391], [3.501, 2.99, 5.952], [4.367, 2.756, 8.986], [4.866, 2.257, 6.442], [8.817, 4.011, 11.724], [2.849, 6.98, 5.595], [6.68, 4.955, 10.528], [3.508, 9.333, 8.276], [3.264, 0.193, 7.382], [6.653, 6.576, 7.933], [2.259, 8.384, 7.813], [9.17, 7.999, 10.873], [10.371, 1.515, 19.06], [2.73, 2.343, 16.104], [4.219, 10.116, 11.314], [0.204, 7.961, 6.301], [2.34, 4.225, 9.81], [7.245, 2.379, 10.513], [5.68, 6.67, 12.492], [4.424, 9.043, 12.458], [1.072, 2.132, 13.907], [8.663, 4.085, 8.927], [6.909, 0.835, 10.038], [3.609, 9.663, 9.86], [9.003, 7.885, 15.917], [5.454, 5.811, 11.19], [1.909, 1.712, 9.151], [0.941, 6.543, 15.378], [9.102, 10.183, 6.506], [2.8, 1.732, 5.17], [9.939, 0.973, 8.735], [10.314, 7.992, 23.403], [3.162, 0.184, 17.962], [1.612, 10.232, 20.222], [6.813, 2.745, 23.406], [8.904, 7.928, 19.876], [1.566, 4.038, 23.778], [3.314, 1.269, 22.016], [5.06, 0.258, 20.069], [10.312, 9.244, 21.82], [3.314, 2.743, 23.404], [6.848, 0.665, 19.061], [10.219, 9.622, 19.644], [0.021, 8.24, 13.209], [0.282, 7.774, 16.964], [8.564, 1.599, 23.83], [3.314, 6.52, 22.018], [6.815, 6.519, 22.018], [8.562, 9.288, 23.778], [8.564, 5.407, 22.305], [8.215, 5.519, 20.172], [10.315, 6.522, 22.014], [1.563, 1.597, 23.828], [4.919, 7.755, 13.994], [7.004, 10.299, 15.128], [3.217, 8.098, 18.06], [10.096, 6.148, 19.524], [3.314, 7.993, 23.405], [5.063, 1.597, 23.829], [2.481, 2.845, 19.197], [1.586, 5.48, 11.985], [10.313, 1.271, 22.017], [8.074, 9.404, 12.756], [0.126, 2.865, 16.275], [5.064, 6.847, 23.83], [6.884, 7.525, 19.727], [6.813, 9.243, 21.821], [10.313, 3.994, 21.823], [4.91, 7.985, 19.92], [9.255, 2.639, 17.693], [0.758, 2.956, 20.047], [6.815, 7.992, 23.405], [8.477, 0.064, 20.201], [10.0, 9.55, 17.647], [5.06, 4.038, 23.778], [8.56, 4.039, 23.78], [0.76, 7.777, 18.977], [6.814, 1.27, 22.018], [5.29, 5.46, 20.212], [8.566, 6.847, 23.83], [5.064, 0.157, 22.305], [10.094, 4.05, 18.966], [1.48, 5.356, 20.178], [3.313, 3.993, 21.82], [3.515, 9.473, 19.632], [6.684, 4.343, 19.087], [1.562, 0.158, 22.302], [4.433, 9.405, 15.427], [5.063, 5.408, 22.306], [5.063, 9.287, 23.778], [8.562, 0.158, 22.305], [6.813, 3.992, 21.822], [9.708, 6.154, 17.578], [3.706, 2.225, 17.792], [1.562, 9.288, 23.776], [7.466, 2.54, 19.346], [7.05, 9.175, 18.252], [3.314, 9.242, 21.821], [10.314, 2.743, 23.406], [8.241, 9.634, 16.612], [1.563, 5.408, 22.306], [1.562, 6.847, 23.83], [5.483, 1.193, 17.342], [6.35, 7.086, 15.224], [6.689, 6.325, 18.136], [7.798, 5.966, 16.142], [8.279, 0.314, 13.858], [3.549, 5.936, 19.021], [0.008, 5.769, 13.4], [8.151, 0.988, 17.399], [2.642, 3.028, 12.268], [3.473, 6.58, 14.649], [1.888, 4.379, 14.773], [6.527, 3.993, 13.17], [4.886, 3.862, 18.235], [0.66, 9.665, 14.288], [7.985, 1.954, 13.238], [4.945, 1.673, 14.299], [3.107, 9.337, 16.677], [5.115, 2.512, 12.533], [1.798, 10.429, 13.17], [1.514, 9.059, 15.832], [5.401, 0.493, 15.633], [9.642, 10.447, 15.006], [7.783, 4.073, 17.269]]}, "structure_after_r2SCAN": {"cell_angstrom": [10.5, 10.5, 29.0], "elements": "O O Si O O O O O O O Si O O O Si Si O O Si Si O O Si Si O O Si O Si Si O Si Si Si Si Si O Si Si O Si O Si O O O O O Si O O O O O O Si O O O O O O O Si O O Si O O O O O Hf O O Hf O O O O O Hf Hf Hf O Hf O O O O Hf O O O Hf O O Hf Hf O O O O O O O Hf O O O Hf Hf Hf O O O O O O O O Hf O O O Hf Hf Hf O Hf O Hf O O Hf O O O O Hf Hf Hf O O O O Ce Ga Ce Ce O O O O O O Ga O O Ga Ce O O Ga O O", "tags": "0101110100101101000010010111110001110000000001010000111101111101111110002112122122111122222122111122112112122111211221212211211212222112112212211111111111111111111111", "positions_angstrom": [[8.918, 8.432, 8.348], [3.4, 0.9, 11.784], [9.775, 1.052, 7.115], [8.098, 10.257, 10.041], [0.354, 9.739, 9.97], [5.695, 0.407, 11.052], [4.837, 8.443, 7.946], [8.948, 4.284, 14.285], [6.283, 1.078, 8.562], [0.777, 1.049, 6.528], [2.401, 5.626, 15.417], [5.702, 6.305, 5.518], [0.639, 1.49, 11.296], [4.905, 6.716, 9.952], [7.134, 6.383, 6.39], [1.823, 1.342, 12.476], [3.78, 4.45, 5.263], [2.109, 9.531, 5.403], [1.842, 8.138, 6.244], [5.511, 2.351, 7.917], [2.732, 5.36, 16.962], [2.535, 3.349, 7.217], [4.111, 5.93, 5.914], [7.889, 3.88, 10.357], [6.579, 3.515, 7.694], [8.561, 6.577, 12.904], [0.674, 0.87, 9.808], [4.228, 4.719, 11.52], [8.97, 8.073, 12.422], [9.308, 9.152, 9.759], [4.159, 5.885, 7.538], [8.142, 3.76, 7.416], [2.794, 3.078, 8.786], [8.093, 3.502, 13.157], [2.603, 4.394, 11.384], [1.426, 2.757, 15.243], [8.94, 2.442, 6.815], [2.239, 0.499, 6.101], [9.228, 8.556, 6.758], [8.087, 7.658, 5.988], [5.133, 6.892, 8.381], [8.111, 5.044, 6.391], [3.501, 2.99, 5.952], [4.367, 2.756, 8.986], [4.866, 2.257, 6.442], [8.816, 3.977, 11.702], [2.849, 6.98, 5.595], [6.648, 4.902, 10.51], [3.508, 9.333, 8.276], [3.264, 0.193, 7.382], [6.653, 6.576, 7.933], [2.259, 8.384, 7.813], [9.179, 7.949, 10.814], [10.301, 1.312, 18.895], [2.74, 2.264, 16.047], [4.233, 10.075, 11.303], [0.204, 7.961, 6.301], [2.328, 4.242, 9.78], [7.245, 2.36, 10.499], [5.72, 6.621, 12.48], [4.457, 8.983, 12.41], [1.16, 1.959, 13.874], [8.663, 4.085, 8.927], [6.912, 0.819, 10.032], [3.596, 9.663, 9.856], [9.004, 7.714, 15.746], [5.451, 5.791, 11.174], [1.927, 1.702, 9.146], [0.986, 6.45, 15.263], [9.102, 10.183, 6.506], [2.8, 1.732, 5.17], [9.939, 0.973, 8.735], [10.277, 7.822, 23.241], [3.117, 0.054, 17.831], [1.566, 10.077, 20.062], [6.776, 2.574, 23.243], [8.851, 7.748, 19.722], [1.53, 3.868, 23.615], [3.277, 1.099, 21.854], [5.014, 0.11, 19.908], [10.275, 9.074, 21.657], [3.277, 2.573, 23.241], [6.82, 0.499, 18.921], [10.169, 9.459, 19.498], [-0.052, 8.111, 13.161], [0.263, 7.651, 16.844], [8.527, 1.429, 23.667], [3.277, 6.35, 21.855], [6.778, 6.349, 21.855], [8.525, 9.118, 23.615], [8.527, 5.237, 22.142], [8.189, 5.332, 20.017], [10.278, 6.352, 21.851], [1.526, 1.427, 23.665], [4.926, 7.703, 13.974], [6.924, 10.194, 14.987], [3.136, 7.951, 17.897], [10.061, 5.974, 19.373], [3.277, 7.823, 23.242], [5.026, 1.427, 23.667], [2.412, 2.634, 19.124], [1.579, 5.462, 11.968], [10.276, 1.1, 21.855], [8.025, 9.324, 12.666], [0.104, 2.734, 16.158], [5.027, 6.677, 23.667], [6.836, 7.365, 19.616], [6.776, 9.073, 21.659], [10.276, 3.824, 21.661], [4.834, 7.822, 19.747], [9.199, 2.463, 17.552], [0.668, 2.718, 19.922], [6.778, 7.822, 23.242], [8.43, -0.109, 20.049], [9.903, 9.367, 17.508], [5.023, 3.868, 23.616], [8.523, 3.869, 23.617], [0.718, 7.624, 18.846], [6.777, 1.1, 21.855], [5.291, 5.354, 20.055], [8.529, 6.677, 23.667], [5.027, -0.013, 22.142], [10.069, 3.863, 18.828], [1.468, 5.238, 20.01], [3.276, 3.823, 21.657], [3.463, 9.34, 19.482], [6.665, 4.179, 18.96], [1.526, -0.012, 22.14], [4.358, 9.355, 15.291], [5.026, 5.238, 22.143], [5.026, 9.117, 23.615], [8.525, -0.012, 22.142], [6.776, 3.822, 21.659], [9.691, 6.003, 17.428], [3.678, 2.091, 17.74], [1.525, 9.118, 23.613], [7.457, 2.374, 19.181], [6.989, 9.009, 18.111], [3.277, 9.072, 21.658], [10.277, 2.573, 23.243], [8.154, 9.442, 16.466], [1.526, 5.238, 22.143], [1.526, 6.677, 23.667], [5.45, 1.07, 17.238], [6.357, 7.184, 15.226], [6.686, 6.166, 18.002], [7.757, 5.84, 16.058], [8.227, 0.236, 13.772], [3.49, 5.824, 18.944], [-0.035, 5.739, 13.361], [8.103, 0.807, 17.229], [2.634, 2.986, 12.181], [3.527, 6.432, 14.585], [1.862, 4.263, 14.674], [6.521, 3.936, 13.152], [4.842, 3.721, 18.159], [0.612, 9.584, 14.171], [7.993, 1.896, 13.17], [4.929, 1.637, 14.204], [3.05, 9.227, 16.548], [5.064, 2.517, 12.46], [1.687, 10.267, 12.939], [1.457, 8.975, 15.705], [5.348, 0.426, 15.524], [9.592, 10.332, 14.897], [7.746, 3.912, 17.129]]}, "run_times": ["melt and quench of 2 cells with the learned potential PET-MAD, 64 runs (166 atoms): 2,570 to 5,156 s each on 4 vCPUs (AMD EPYC, Intel Xeon).", "r²SCAN relaxation, 128 runs (166 atoms): 388 to 4,850 s each on 16 vCPUs (AMD EPYC, Intel Xeon).", "HSE06 single point, 4 runs (166 atoms): 879 to 1,239 s each on 16 vCPUs (AMD EPYC, Intel Xeon)."]}